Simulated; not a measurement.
{"formula": "Pb4O2SBr2", "space_group": "C2/m", "property": "refractive index and optical absorption", "method": {"name": "r²SCAN+rVV10 by independent particles, moved to HSE06's gap, without excitons, local fields, phonons or spin–orbit coupling", "program": "dft", "known_error": "In our tests on 54 crystals with direct gaps over 1.2 eV, it missed the refractive index measured below the gap by 3% on average, while Abbe numbers were about a quarter too high, and absorption near the edge was often only half the measured."}, "notes": ["If p, d or f levels of Pb form a band edge, spin–orbit coupling mixes them, which can shrink the spread between polarisations.", "The onsets share the error of HSE06's gap. In our tests on ten halides of Tl or Pb, HSE06 without spin–orbit coupling missed the measured gap by 0.3 eV on average, either way.", "In our tests on five halides of Tl or Pb, HSE06's gap with the coupling was 0.4 to 1.0 eV narrower than the measured one.", "The remaining notes are on the crystal's structure and ground state.", "The gap in r²SCAN+rVV10 is typically 20 to 30% too narrow, by our tests.", "With spin–orbit coupling a gap in r²SCAN+rVV10 is usually too narrow, so it needn't be nearer the real one than the gap without."], "caution": "Some of these results are doubtful; see the notes after them.", "structure": {"cell": {"a": 15.746, "b": 4.001, "c": 7.591, "beta": 108.3}, "sites": [["Pb", "4i", 0.2102, 0, 0.1627], ["Pb", "4i", 0.4614, 0, 0.2306], ["O", "4i", 0.323, 0, 0.0249], ["S", "2a", 0, 0, 0], ["Br", "4i", 0.134, 0, 0.5638]], "relaxed_in": "r²SCAN+rVV10", "starting_structure": "a calculated one from the Alexandria database"}, "values": {"refractive_index_at_long_wavelengths": 2.54, "electronic_permittivity": 6.46, "refractive_index_at_589_nm": 2.75, "refractive_index_at_589_nm_by_polarisation": {"at 48° from a": 2.6, "along b": 2.8, "at 29° from c": 2.86}, "birefringence_at_long_wavelengths": 0.18, "birefringence_at_589_nm": 0.259, "abbe_number": null, "onset_of_direct_absorption_at_1_per_μm_eV": 2.56, "onset_above_band_gap_eV": 0.15, "onset_of_direct_absorption_at_10_per_μm_eV": 3.24, "direct_absorption_at_589_nm_per_μm": 0, "efficiency_of_an_ideal_solar_cell_0.5_μm_thick_by_direct_absorption_percent": 10.8}, "ground_state": {"method": "r²SCAN+rVV10", "program": "dft", "energy_above_hull_meV_per_atom": 5, "magnetic_order": "none"}, "notes_on_the_results": {"notes": ["Every transition is moved up by 0.35 eV, which makes the least direct gap 2.44 eV, as in HSE06. The band gap in HSE06 is 2.41 eV, and without phonons nothing is absorbed between the two.", "The transition across r²SCAN+rVV10's least direct gap, at Γ, is allowed: its Kane energy 2|p|²/m is 1.81 eV, as a mean over polarisations.", "Some polarisation reaches 1 per μm at 2.45 eV, and at 3.00 eV all of them do, a spread of 0.55 eV. The first polarisation lies at 5° from c and the last along b, 90° apart.", "Up to 9 eV, the mean ε₂, smoothed by 0.1 eV, has a peak of 13 at 4.6 eV.", "The mean index rises by 0.2215 from 656 to 486 nm, for an Abbe number of 7.9, which doesn't count, since the crystal absorbs at or near those wavelengths.", "Sunlight (AM1.5G) offers 7.4 mA/cm² above the band gap of 2.41 eV, of which a film 500 nm thick on a mirror, with no reflection at its front, absorbs 5.6. With only the radiative loss of a perfect absorber with that gap, a film's efficiency would be 10.8%.", "Spin–orbit coupling, which is left out, narrows the least direct gap by 0.26 eV, and may move the onsets by as much."]}, "run_times": {"this_property": ["HSE06 single point with band energies (9 atoms, 48 k-points, bands at 4 k-points): 20 s on 16 vCPUs (Intel Xeon).", "r²SCAN+rVV10 single point with independent-particle optics (9 atoms, 80 k-points, 86 bands, k·p interpolation between the k-points): 77 s on 4 vCPUs (Intel Xeon).", "r²SCAN+rVV10 single point with independent-particle optics (9 atoms, 80 k-points, 1 k-point for the optics, 17 empty bands): 43 s on 4 vCPUs (Intel Xeon).", "Together these used 13 vCPU-minutes."]}}